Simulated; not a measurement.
{"formula": "Ba3As4P", "space_group": "Pnma", "property": "electric field gradients and quadrupole couplings", "method": {"name": "r²SCAN+rVV10", "program": "dft", "known_error": "In our tests on 74 crystals, 83 quadrupole couplings of various elements lay typically 10% from the measured ones, and within 25% four times in five, though small ones can be far off."}, "notes": ["The gradients are for atoms at rest. Vzz is the tensor's principal value of largest size. A coupling is the size of eQVzz/h, for the isotope's tabulated quadrupole moment Q (Stone, IAEA, INDC(NDS)-0833, 2021). A site's number counts its element's sites in the structure's order."], "caution": "Some of these results are doubtful; see the notes after them.", "values": {"sites": {"Ba1": {"Vzz_1e21_V_per_m2": -3.2, "asymmetry": 0.46, "isotope": "137Ba", "quadrupole_coupling_size_MHz": 18.2, "highest_NQR_line_MHz": 9.44}, "Ba2": {"Vzz_1e21_V_per_m2": 8.48, "asymmetry": 0.17, "isotope": "137Ba", "quadrupole_coupling_size_MHz": 48.4, "highest_NQR_line_MHz": 24.3}, "As1": {"Vzz_1e21_V_per_m2": 22.4, "asymmetry": 0.57, "Vzz_axis": "towards a neighbouring P", "isotope": "75As", "quadrupole_coupling_size_MHz": 169, "highest_NQR_line_MHz": 88.7}, "As2": {"Vzz_1e21_V_per_m2": 23.1, "asymmetry": 0.37, "Vzz_axis": "towards a neighbouring P", "isotope": "75As", "quadrupole_coupling_size_MHz": 174, "highest_NQR_line_MHz": 88.9}, "As3": {"Vzz_1e21_V_per_m2": 25.2, "asymmetry": 0.82, "Vzz_axis": "at 32° to its shortest bond (to As)", "isotope": "75As", "quadrupole_coupling_size_MHz": 190, "highest_NQR_line_MHz": 105}, "P": {"Vzz_1e21_V_per_m2": 4.78, "asymmetry": 0.84}}}, "structure": {"cell": {"a": 8.368, "b": 11.571, "c": 9.919}, "sites": [["Ba", "4c", 0.1339, 0.25, 0.0823], ["Ba", "8d", 0.0289, 0.5484, 0.3142], ["As", "4c", 0.0367, 0.25, 0.4171], ["As", "4c", 0.2118, 0.25, 0.77], ["As", "8d", 0.1332, 0.5396, 0.9781], ["P", "4c", 0.2625, 0.25, 0.5474]], "relaxed_in": "r²SCAN+rVV10", "starting_structure": "a calculated one from the Alexandria database"}, "ground_state": {"method": "r²SCAN+rVV10", "program": "dft", "energy_above_hull_meV_per_atom": 92, "magnetic_order": "none"}, "notes_on_the_results": {"notes": ["By Löwdin's projections, As1's p orbital along the axis of Vzz holds 0.97 electrons, and the two across it 1.42 each on average; As2's p orbital along the axis of Vzz holds 0.98 electrons, and the two across it 1.38 each on average; As3's p orbital along the axis of Vzz holds 0.91 electrons, and the two across it 1.33 each on average. These counts move charge from anions to cations, so they compare only between sites with like neighbours, and to about 0.03 electron. In our tests such counts followed large changes of a gradient, but not always those of about 10%.", "At Ba1, Ba2 and P, a coarser mesh of k-points may change the gradient by up to a quarter, or by 0.04 × 10²¹ V/m² where it is small.", "Where the asymmetry is near 1, Vzz's sign and axis say little."]}, "run_times": {"this_property": ["r²SCAN+rVV10 single point with electric field gradients, 2 runs (32 atoms): 46 s (72 k-points) and 55 s (120 k-points) on 16 vCPUs (Intel Xeon).", "r²SCAN+rVV10 single point (32 atoms, 96 k-points): 50 s on 16 vCPUs (AMD EPYC).", "Together these used 40 vCPU-minutes."]}}